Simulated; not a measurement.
{"formula": "Ba4InBi", "space_group": "C2/c", "property": "orbital make-up of the electronic states", "method": {"name": "r²SCAN, with Löwdin's projections of the states", "program": "our DFT code", "known_error": "In our tests on 61 crystals, our DFT code and VASP agreed within 0.05 eV on a centre and 1 point on a share nine times in ten, but another choice of orbitals often changes a share by 10 to 60% of itself, and typically moves a centre by 0.1 eV, or by 0.3 for an early metal's d and 0.7 for a metal's p."}, "notes": ["Our DFT code projects the states on free atoms' orbitals, made orthogonal by Löwdin's method, and our own script averages over energy, so counts and shares are approximate.", "A shell's centre is the mean energy of the middle 80% of its filled states, over all its element's atoms, and its marks are the means around their 10% and 90% points. Its count includes its share of the bonds, so a formally empty shell has one too.", "Energies are from the Fermi level, and states are counted down to −17 eV. A shell may have gaps between its marks, so its centre is a mean and needn't be a level. Weight in a distant band can pull a mark far out, and the centre too.", "Densities of states are of both spins, and are converged to about 5%, except beside narrow peaks and in dips. Those at the Fermi level are averaged over about 0.1 eV, so beside a steep edge they take in its tail.", "The rest of the states lies in shells that aren't named, such as most elements' outer s, or in no orbital, as between the atoms. Most metals' empty p shells aren't projected on, so their neighbours' counts and shares take in part of that weight.", "The empty d shell of Ba is projected on for the shares, and not for the counts.", "The d shell of Ba is wide enough to take in part of the neighbours' states, so its weight at the Fermi level can be too high.", "These states are calculated without spin–orbit coupling, which would split Ba 5p, Bi 6p and In 5p."], "caution": "The crystal's structure or ground state is in some doubt; see the notes after the results.", "structure": {"cell": {"a": 11.088, "b": 15.8, "c": 7.957, "beta": 122.4}, "sites": [["Ba", "8f", 0.1229, 0.179, 0.0906], ["Ba", "8f", 0.1976, 0.4414, 0.2723], ["In", "4e", 0, 0.9994, 0.25], ["Bi", "4e", 0, 0.6348, 0.25]], "relaxed_in": "r²SCAN", "starting_structure": "a calculated one from the Alexandria database"}, "values": {"filled_shells": {"Ba 5p": {"electrons_per_atom": 6.0, "centre_eV": -14.58, "lower_mark_eV": -14.8, "upper_mark_eV": -14.3}, "In 5s": {"electrons_per_atom": 1.7, "centre_eV": -4.79, "lower_mark_eV": -5.3, "upper_mark_eV": -3.5}, "In 5p": {"electrons_per_atom": 3.4, "centre_eV": -0.64, "lower_mark_eV": -3.6, "upper_mark_eV": -0.2}, "Bi 6s": {"electrons_per_atom": 1.9, "centre_eV": -10.41, "lower_mark_eV": -10.5, "upper_mark_eV": -10.3}, "Bi 6p": {"electrons_per_atom": 4.9, "centre_eV": -1.98, "lower_mark_eV": -2.4, "upper_mark_eV": -1.1}}, "states_at_the_fermi_level_per_eV_per_atom": 0.39, "mean_states_per_eV_per_atom_in_ranges_from_the_fermi_level": {"−1.5 to 0 eV": 0.67, "−0.3 to 0 eV": 0.64, "0 to 0.3 eV": 0.41, "0 to 1.5 eV": 1.11}, "shares_at_the_fermi_level_percent": {"Ba 5d": 57, "In 5p": 23, "Bi 6p": 3, "In 5s": 1, "Bi 6s": 1, "the rest": 15}, "states_at_the_fermi_level_per_eV_per_atom_of_its_element": {"Ba 5d": 0.33, "In 5s": 0.025, "In 5p": 0.53, "Bi 6s": 0.013, "Bi 6p": 0.082}}, "ground_state": {"method": "r²SCAN", "program": "our DFT code", "energy_above_hull_meV_per_atom": 58, "magnetic_order": "ferromagnetic", "kind_of_order_is_decided_in_this_method": false}, "notes_on_the_results": {"notes": ["Within 1.5 eV of the Fermi level the density of states, per eV and atom and averaged over about 0.1 eV, is highest (1.64) at +0.90 eV. Within 1.5 eV of the Fermi level it is lowest (0.022) at the lower end of that range.", "The remaining notes are on the crystal's structure and ground state.", "The magnetic order is undecided, since a rougher run with opposed spins, which are slight within the atomic spheres, ended near or below parallel spins and wasn't followed up. DFT often gives a metal weak moments that the real one lacks, so this one's may not be real."]}, "run_times": {"this_property": ["Our DFT code, r²SCAN single point with density of states, 4 runs (12 atoms, 5×5×5 k-mesh, 10×10×10 k-mesh for the density of states, spin-polarised): 7.4 to 9.9 min each on 16 vCPUs (AMD EPYC), summing to 33 min.", "Of these, the runs added for the analysis of the shells (methods run: r²SCAN) used 4.6 vCPU-hours.", "Of these, the runs added for the analysis of the Fermi level (methods run: r²SCAN) used 4.2 vCPU-hours.", "A calculation may also rest on runs that weren't added for it."]}}